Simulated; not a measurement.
{"formula": "AgCrNpO6", "space_group": "P-31c", "property": "band gap", "method": {"name": "HSE06, without phonons or spin–orbit coupling", "program": "dft"}, "notes": ["HSE06 exaggerates a metal's splitting of the spins, and can make a half-metal of one that really has no such gap, or no moments.", "The calculation keeps the crystal's symmetry, so it could miss a gap that needs orbitals or charges to order, or atoms to pair.", "The remaining notes are on the crystal's structure and ground state.", "A partly filled 5f shell has several states in r²SCAN, and a calculation can end in one that is up to 0.1 eV per atom above the lowest, with another gap and another ranking of the magnetic orders.", "The ground state's moments on neptunium are the spins alone, without the orbital moments that spin–orbit coupling brings. The real moments on neptunium, and their order, may be quite different, or they may vanish.", "r²SCAN puts the filled 5f levels of neptunium too high and the empty ones too low, which can close a gap, and then makes its magnetic order unreliable.", "Without a U, r²SCAN can turn an insulating oxide or halide with moments into a metal.", "r²SCAN can give a metal moments that are too large, or that the real one lacks, and can choose the wrong order."], "caution": "Some of these results are doubtful; see the notes after them.", "values": {"band_gap_eV": 0.0, "gap_of_one_spin_eV": 3.39}, "structure": {"cell": {"a": 5.263, "c": 9.371}, "sites": [["Ag", "2b", 0, 0, 0], ["Cr", "2c", "1/3", "2/3", 0.25], ["Np", "2d", "2/3", "1/3", 0.25], ["O", "12i", 0.023, 0.3777, 0.1391]], "relaxed_in": "r²SCAN", "starting_structure": "a calculated one from the Alexandria database"}, "ground_state": {"method": "r²SCAN", "program": "dft", "energy_above_hull_meV_per_atom": 112, "band_gap_eV": 0.0, "band_gap_with_spin_orbit_eV": 0.0, "magnetic_order": "ferrimagnetic"}, "notes_on_the_results": {"notes": ["The valence and conduction bands overlap, by at least 0.06 eV.", "It is a half-metal in HSE06: the minority spin has a gap of 3.39 eV, with the Fermi level about 0.6 eV above the gap's lower edge.", "HSE06's state is the lower of two that were found with the d or f orbitals filled differently, by 3 meV per atom.", "In r²SCAN it is a half-metal too."], "on_the_method": {"known_error": "In our tests HSE06 and r²SCAN disagreed on which magnets are half-metals, as on Co₂MnSi and Co₂FeSi, and we have no test of one spin's gap against measurement."}}, "run_times": {"this_property": ["HSE06 single point with band energies, 4 runs (18 atoms, 75 k-points, bands at 13 k-points, spin-polarised): 8.3 to 47 min each on 16 vCPUs (Intel Xeon), summing to 1.7 h.", "PBEsol+U single point, 9 runs (18 atoms, 12 k-points, spin-polarised): 12 to 37 s each on 4 vCPUs (Intel Xeon), summing to 3.8 min.", "PBEsol+U search for the lowest filling of the orbitals (18 atoms, 12 k-points, spin-polarised, light settings): 2.0 min on 4 vCPUs (Intel Xeon).", "Together these used 27 vCPU-hours."]}}